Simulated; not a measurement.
{"formula": "Y3Rh9Sn3B2", "space_group": "P-62m", "property": "optical response and colour of a metal", "method": {"name": "r²SCAN", "program": "dft", "known_error": "In our tests on 21 metals, its reflectance near 633 nm missed the measured one by 4 percentage points in the median, but by 19 to 28 in copper, TiN and AuAl₂, and in an earlier test by 38 in VN."}, "notes": ["The spectrum is that of independent particles, without local fields or spin–orbit coupling. The free electrons' damping isn't calculated, but taken as 0.1 eV. The transitions between bands are smeared by 0.1 eV, and their lifetimes, which would smooth peaks and dips, are left out.", "A reflectance is a flat surface's at normal incidence, and the colour is that of its mirror reflection in daylight. They and ε are means over polarisations. The film is free-standing and has that mean ε, and the sunlight is AM1.5G. The sphere is far smaller than the wavelength, and a value for a range is a mean over photon energy.", "The lowest plasmon is taken as the first energy at which ε₁ rises through zero with an ε₂ under 2, or under 5 if that zero is sharp. The strongest peak of energy loss can lie far higher. Over 8 eV ε₁ often grazes zero, so the plasmon can be many eV wide, and another zero could have counted. Its energy hasn't been tested against measurement."], "values": {"unscreened_plasma_energy_of_free_electrons_eV": 3.08, "least_unscreened_plasma_energy_over_polarisations_eV": 2.27, "polarisation_of_plasmon_and_onset": "along c", "lowest_plasmon_eV": 12.2, "interband_onset_eV": null, "reflectance_percent": {"450 nm": 49, "550 nm": 50, "633 nm": 53, "650 nm": 53}, "permittivity_at_633_nm": {"ε1": 2.3, "ε2": 20}, "interband_ε2": {"0.5 eV": 28, "0.75 eV": 32, "1 eV": 37, "1.25 eV": 32, "1.5 eV": 26, "2 eV": 20, "3 eV": 12, "5 eV": 10}, "colour_CIELAB": {"L*": 77, "a*": 0, "b*": 1, "C*": 1}, "sunlight_absorbed_by_an_opaque_piece_percent": 46, "daylight_through_a_10_nm_film_percent": 24, "width_of_hyperbolic_range_eV": 0.0, "absorption_of_a_small_sphere_in_water_um2_per_um3": {"400 to 700 nm": 15, "700 to 1350 nm": 4.6}, "mean_interband_ε2_from_800_to_2500_nm": 32}, "structure": {"cell": {"a": 9.714, "c": 3.298}, "sites": [["Y", "3f", 0.4081, 0, 0], ["Rh", "3g", 0.1662, 0, 0.5], ["Rh", "6k", 0.1946, 0.7026, 0.5], ["Sn", "3f", 0.7541, 0, 0], ["B", "2c", "1/3", "2/3", 0]], "relaxed_in": "r²SCAN", "starting_structure": "a guess, made by putting other elements into another crystal's structure, and relaxing or resizing it with learned potentials"}, "ground_state": {"method": "r²SCAN", "program": "dft", "energy_above_hull_meV_per_atom": 0, "magnetic_order": "none"}, "notes_on_the_results": {"notes": ["The free electrons' plasma energy is 3.08 eV (2.3 across c and 4.3 along c). The plasmon is given for light polarised along c, where the crystal conducts best. That polarisation's ε₁ first rises through zero at 0.70 eV, but with an ε₂ of 27 that is too damped to count as a plasmon. The lowest zero that is sharp, or has little loss, is the plasmon at 12.20 eV.", "Up to 8 eV, the mean ε₂ of the transitions between bands has a local peak of 39 at 1.1 eV. For light polarised along c, the ε₂ of the transitions between bands is already over 1 at 0.3 eV, the lowest energy that is looked at, so no onset is given. A clear window, in which it stays under 1 just above the plasmon, is looked for only where the plasmon lies under 5 eV.", "At 633 nm, by axis, ε is 3.9 + 22i across c and −0.80 + 18i along c.", "The absorption of a small sphere of it in water has no strong, clear peak between 0.5 and 5 eV, but rises to 41 μm² per μm³ by 5 eV. The sphere's plasmon needs ε₁ near −3.5 and a small ε₂.", "From 2.76 eV to 3.20 eV, ε₁ is negative for one polarisation and positive for another, and that is the widest of several such stretches. But to count as hyperbolic it has to be larger in size than ε₂ in both, and no such range is 0.05 eV wide. Within that stretch it comes nearest at 2.89 eV, where ε is −1.4 + 14i across c and 1.2 + 12i along c."]}, "run_times": {"this_property": ["r²SCAN single point with independent-particle optics (17 atoms, 325 k-points, 261 bands, k·p interpolation between the k-points): 4.5 min on 4 vCPUs (AMD EPYC)."]}}